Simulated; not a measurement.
{"formula": "ScMn6Ge6", "space_group": "P6/mmm", "property": "surface energy and work function", "of": {"face": "(1 0 -1 0)", "terminations": ["ScMn2Ge2, with 2 Ge at 1.48 Å beneath it as cut", "2 Ge, with 4 Mn at 0.74 Å beneath it as cut"]}, "method": {"name": "r²SCAN on a slab", "program": "dft", "known_error": "In our r²SCAN tests on four faces of Fe and Ni, work functions were 0.25 to 1.0 eV too low, and Fe's mean surface energy matched measurement; other magnets' are untested."}, "notes": ["The slab was started in the crystal's magnetic order, and no other was tried at the face.", "The surface stress is rough: in our test on one face of a metal, it went from 0.8 to 1.9 N/m with the mesh and the thickness.", "The moments are sizes, for each element's outermost atoms, however deep those lie. Each is within a sphere whose radius is about 0.4 of its atom's shortest bond, so a change in that bond at the face changes the value by that alone.", "The cut breaks 19.3 Mn–Ge (2.50 to 2.66 Å), 9.7 Mn–Mn (2.56 Å), 9.7 Sc–Mn (3.26 Å) and 7.2 Sc–Ge (2.96 Å) bonds per nm², for the two new faces together.", "The slab's two sides differ, so its energy and stress are their means, and any pair of numbers is in the order of the terminations.", "The slab is bare and stoichiometric. A learned potential (PET-OMat) chose its cut and starting positions, from which r²SCAN relaxed it, with its middle held. A reconstruction may have been missed, and no other thickness was tried.", "The remaining notes are on the crystal's structure and ground state.", "r²SCAN can give a metal moments that are too large, or that the real one lacks, and can choose the wrong order."], "structure": {"cell": {"a": 5.125, "c": 8.086}, "sites": [["Sc", "1a", 0, 0, 0], ["Mn", "6i", 0.5, 0, 0.2502], ["Ge", "2c", "1/3", "2/3", 0], ["Ge", "2d", "1/3", "2/3", 0.5], ["Ge", "2e", 0, 0, 0.3388]], "relaxed_in": "r²SCAN", "starting_structure": "a measured one from the Crystallography Open Database", "slab": {"atoms": 78, "thickness_A": 13.3, "surface_cell": {"a": 5.12, "b": 16.17, "gamma": 90.0}}}, "values": {"mean_surface_energy_J_per_m2": 1.44, "work_function_eV": [4.23, 4.53], "mean_tensile_surface_stress_averaged_over_directions_N_per_m": 0.2, "outer_atoms_move_out_from_slab_middle_A": [{"Sc": -0.15, "Mn": 0.17, "Ge": 0.01}, {"Ge": 0.03}], "moment_within_spheres_of_topmost_atoms_μB": [{"Mn": 3.91}, {"Mn": 3.1}], "their_moment_within_spheres_in_the_crystal_μB": [{"Mn": 2.42}, {"Mn": 2.42}]}, "ground_state": {"method": "r²SCAN", "program": "dft", "energy_above_hull_meV_per_atom": 3, "magnetic_order": "antiferromagnetic"}, "run_times": {"this_property": ["The learned potential PET-OMat, first guess at the structure, which DFT may not use (26 atoms): 11 s on 4 vCPUs (AMD EPYC).", "The learned potential PET-OMat, screening and relaxations of candidate slabs, 3 runs (at most 96 atoms): from 53 s to 88 s (both of those: 1 face) on 16 vCPUs (AMD EPYC), summing to 3.7 min.", "r²SCAN relaxation in a fixed cell (26 atoms, 64 k-points, spin-polarised, cell with vacuum, 4 steps): 2.3 min on 4 vCPUs (Intel Xeon Platinum 8488C).", "r²SCAN relaxation in a fixed cell, 2 runs (spin-polarised, cell with vacuum): 3.0 min (52 atoms, 40 k-points, 5 steps) and 11 min (78 atoms, 24 k-points, 7 steps) on 16 vCPUs.", "r²SCAN relaxation in a fixed cell (78 atoms, 16 k-points, spin-polarised, cell with vacuum, 8 steps): 16 s on one H100 GPU.", "r²SCAN single point (26 atoms, 121 k-points, spin-polarised, cell with vacuum): 92 s on 4 vCPUs (AMD EPYC).", "r²SCAN single point, 6 runs (spin-polarised): from 28 s (26 atoms, 605 k-points) to 8.1 min (26 atoms, 561 k-points) on 16 vCPUs (AMD EPYC), summing to 23 min.", "r²SCAN single point (26 atoms, 660 k-points, spin-polarised): 9 s on one H100 GPU.", "Together these used 11 vCPU-hours and 25 s of an H100.", "These runs were for 4 cuts of its faces together."]}}